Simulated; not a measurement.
{"formula": "LaAlO3", "space_group": "Cmcm", "property": "point defect", "of": {"defect": "La vacancy", "site": ["La", "4a", 0, 0, 0]}, "method": {"name": "r²SCAN supercell at one k-point, searched from several starting structures in PBEsol, corrected for its size, and set against HSE06's band edges", "program": "VASP 6.6.1, with our DFT code for the band edges and the permittivity, and pydefect 0.10.1 for the correction", "known_error": "This sort of defect wasn't checked systematically, but donors' levels deeper than 0.1 eV were 0.4 eV from measured ones on average, and anion vacancies' 0.6 eV, and localised holes were up to 0.8 eV too deep; formation energies were 0.5 eV off for Schottky and Frenkel pairs, nearly all in halides, and a like calculation of neutral oxygen vacancies was 0.8 eV off."}, "notes": ["The remaining notes are on the crystal's structure and ground state.", "The gap in r²SCAN is typically 20 to 30% too narrow, by our tests."], "caution": "Some of these results are doubtful; see the notes after them.", "structure": {"cell": {"a": 12.304, "b": 7.095, "c": 10.177}, "sites": [["La", "4a", 0, 0, 0], ["La", "8e", 0.3292, 0, 0], ["Al", "4c", 0, 0.406, 0.25], ["Al", "8g", 0.1289, 0.7944, 0.25], ["O", "4c", 0, 0.9042, 0.25], ["O", "8f", 0, 0.3118, 0.0911], ["O", "8g", 0.1191, 0.5458, 0.25], ["O", "16h", 0.1773, 0.1565, 0.5936]], "relaxed_in": "r²SCAN", "starting_structure": "a calculated one from the Alexandria database"}, "values": {"host_band_gap_eV": 6.08, "stable_charges": null, "transition_levels": [{"charges": "0/-2", "above_valence_band_eV": null, "below_conduction_band_eV": null}, {"charges": "-2/-3", "above_valence_band_eV": 2.4, "below_conduction_band_eV": 3.68, "kind": "hole localised at the defect"}], "formation_energy_with_fermi_level_at_valence_band_top_eV": {"+3": 5.34, "+2": 5.72, "0": null, "-1": 8.85, "-2": 9.67, "-3": 12.07}, "formation_energy_with_fermi_level_in_mid_gap_eV": 2.95, "growth_for_these_energies": {"favours_the_defect": "most", "chemical_potentials_from_elements_at_0_K_eV": {"La": -7.91}, "in_equilibrium_with": ["O₂ gas at 1000 K and 1 bar", "solid Al₂O₃ from the Materials Project"]}, "opposite_growth": {"chemical_potentials_from_elements_at_0_K_eV": {"La": -1.16}, "in_equilibrium_with": ["solid La₄Al₂O₉ from the Materials Project", "solid LaAl₃ from the Materials Project"], "adds_to_formation_energy_eV": 6.76}, "unpaired_electrons": {"-2": 1, "-3": 0}, "capture_of_a_carrier": {"charge_before": -2, "captures": "electron", "zero_phonon_line_eV": 3.68, "relaxation_energy_eV": 1.35, "mean_phonon_energy_meV": 55, "huang_rhys_factor": 24.6, "classical_barrier_to_nonradiative_capture_eV": 1.0, "emission_peak_if_radiative_eV": 2.33, "emission_width_at_300_K_eV": 0.72}}, "ground_state": {"method": "r²SCAN", "program": "our DFT code", "energy_above_hull_meV_per_atom": 50, "magnetic_order": "none"}, "notes_on_the_results": {"notes": ["Charges from +3 to −3 were calculated, in a supercell of 90 atoms whose images lie 10.2 Å apart. There, at one mean-value k-point, away from Γ, VASP relaxed 53 defect structures with PBEsol, and then, with r²SCAN, the best at each charge that the defect held. A relaxation stops, often at its first step in the second functional, once it is predicted to gain under 4 meV more in the first or 8 meV in the second, and that gain is counted. One that runs out of steps may have up to 50 meV left. The size correction (after Kumagai and Oba) uses a static permittivity of 10.8 to 15.0 by axis. Of two sites it is on the one that is lowest at a charge of −3, by 0.08 eV in PBEsol. Its other charges were started only there, and on another site its levels may differ.", "Aligned by the mean electrostatic potential, HSE06's valence-band top lies 0.75 eV below r²SCAN's, and its conduction-band bottom 0.31 eV above r²SCAN's, whose gap is 5.02 eV with the supercell's settings. Unless it is said below, a deep level stays put while those edges move, so its depth changes by that edge's shift.", "At the level (−2/−3) the hole is localised on a single O (one with 1 Al and 2 La neighbours). Its energy is taken from the orbital that it empties, in the distorted cell with that orbital filled, since r²SCAN would spread it out, and moves with the valence-band top from r²SCAN to HSE06.", "At a charge of −3, its 8 nearest O (at first 2.40 to 2.63 Å away) move by 0.1 to 0.3 Å outwards. At a charge of +2, with one unpaired electron and 67% of the atoms' spin on three O, one O atom nearby moves 3.0 Å towards the site, and then has 1 O at 1.49 Å and 1 Al at 1.81 Å, while one other O atom moves 1.8 Å towards the site, and 4 atoms have between them formed 2 O–O bonds of 1.42 to 1.49 Å. At a charge of +3, one O atom nearby moves 2.9 Å towards the site, and then has 1 O at 1.50 Å and 1 Al at 1.77 Å, while 2 other O atoms move 1.6 to 1.9 Å, and 6 atoms have between them formed 3 O–O bonds of 1.50 to 1.53 Å. At a charge of −2 the defect has the localised hole. 86% of its orbital is on one O. The O's bond to Al, of 1.73 Å, lengthens by 0.05 Å, and its 2 bonds to La, of 2.44 Å, lengthen by 0.29 Å. The O moves 0.29 Å relative to those neighbours.", "At a charge of −1 it or the atoms near it can rearrange, but the best such structure that was found misses being stable by 0.16 eV where it comes nearest: one O atom nearby moves 1.5 Å, and then has 1 O at 1.51 Å and 1 Al at 1.84 Å.", "At a charge of −2 the defect can capture an electron from the conduction-band bottom, which frees 3.68 eV. The atoms then move, by 3.4 amu^½ Å in mass-weighted distance, and give 1.35 eV to phonons, so the emission peaks at 2.33 eV. Of that relaxation, 0.37 eV is the correction for the cell's size, mostly for the ions' polarisation beyond it. The motion and its forces are only those within the cell. By the forces that set off that motion, the phonons' mean energy is 55 meV, and so the Huang–Rhys factor is 25. That makes the band 0.64 eV wide at half its height in the cold, and 0.72 eV at 300 K. The two states' parabolas cross 1.00 eV up, which is the classical barrier to capture without light. Any error in HSE06's gap passes into these energies. Stiff modes rule the phonons' mean energy, so the Huang–Rhys factor is a lower bound. In our tests in GaN, this method's emission peaks were 0.15 to 0.9 eV too low.", "At a charge of +3 and +1 at least one starting structure didn't settle, or rearranged the whole cell, and is left out. At a charge of −1 or above, the vacancy's holes can bond the anions around it in many ways. So further starting structures brought those anions together, or moved one towards the empty site. The most promising new structures, if any, were also relaxed in r²SCAN, and count where it finds them clearly lower. A still lower one isn't ruled out. Much of the conduction-band bottom lies on La, whose 4f levels r²SCAN misplaces, so the defect's levels are less sure than usual.", "These further numbers aren't settled. States at a charge of +1 and 0 aren't counted, since this method can't put a further, loosely held hole on the same footing as the trapped first one. If they are counted, then by r²SCAN's own states, at +3, +2, +1, 0, −1, −2 and −3, without the trapped one, (+2/0) lies 0.90 eV above the valence-band top, the metastable (+2/+1) lies 1.04 eV above the valence-band top and (0/−1) lies 1.32 eV above the valence-band top.", "With the Fermi level at the valence-band top, Al on La's site and a distant vacancy of Al together cost 2.8 eV less, so there this vacancy may turn into such a pair. By this method a hole also traps itself in the perfect crystal, by 0.72 eV, so no more than the rest of its depth binds it to the defect. Whether a charge more positive than 0 is stable isn't known, since that turns on an energy that this method can't give.", "These numbers aren't settled, and are only for information. The charges that came out stable are +3, +2, −2 and −3. With the Fermi level at the valence-band top, the formation energy came out at 8.70 eV or less at a charge of 0. A bound isn't a run's energy, but that of the next charge with a weakly bound carrier added. Counted from the valence-band top, the runs put the level (+3/+2) at 0.38 eV and the level (+2/−2) at 0.99 eV.", "O₂ is taken as no richer than at 1000 K and 1 bar, and all else is at 0 K. With the Fermi level less than 2.06 eV below the conduction-band bottom its energy is below zero, so it would form until it had pushed the Fermi level back.", "The size correction reaches 2.1 eV, so the energy at a charge of −3 is less sure. Only the nearest neighbours are listed, so longer bonds may be left out. HSE06 often makes so wide a gap too narrow, by a few tenths of an eV or, in the widest, by over 2 eV, so levels may lie further from one edge or both than is given, and one just inside the true gap may be missed. The edges' error also passes into the formation energies of charged states, and of those with a shallow or localised carrier.", "The remaining notes are on the crystal's structure and ground state.", "The crystal lies 50 meV per atom above another structure of this formula, a measured one (COD 1521190) in space group R-3c."]}, "run_times": {"this_property": ["Our DFT code, r²SCAN single point (30 atoms, 24 k-points): 14 s on 4 vCPUs (AMD EPYC).", "Our DFT code, HSE06 single point with band energies (30 atoms, 18 k-points, bands at 1 k-point): 3.4 min on 16 vCPUs (AMD EPYC).", "Our DFT code, r²SCAN single point with band energies (30 atoms, 48 k-points, bands at 4 k-points): 19 s on 4 vCPUs (AMD EPYC).", "Our DFT code, r²SCAN DFPT Γ-point phonons, permittivity and Born charges with their ground state (30 atoms, 24 k-points, further k-points of its own for the field's response): 66 s on 16 vCPUs (AMD EPYC).", "pydefect, finite-size charge corrections, 64 runs: 2 to 7 s each on 4 vCPUs, summing to 3.1 min.", "Its runs, timed or not, include those on the perfect crystal, and any on an element, but not those behind its hull of competing phases."]}}